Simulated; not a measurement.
{"formula": "ZnGa2O4", "space_group": "Imma", "property": "point defect", "of": {"defect": "Si on Ga's site", "site": ["Ga", "4e", 0, 0.25, 0.6347]}, "method": {"name": "r²SCAN supercell at one k-point, searched from several starting structures in PBEsol, corrected for its size, and set against HSE06's band edges", "program": "VASP 6.6.1, with our DFT code for the band edges and the permittivity, and pydefect 0.10.1 for the correction"}, "notes": ["Charges from +1 to −1 were calculated, in a supercell of 84 atoms whose images lie 10.2 Å apart. There, at one mean-value k-point, away from Γ, VASP relaxed twelve defect structures with PBEsol, and then, with r²SCAN, the best at each charge that the defect held. A relaxation stops, often at its first step in the second functional, once it is predicted to gain under 4 meV more in the first or 8 meV in the second, and that gain is counted. One that runs out of steps may have up to 50 meV left. The size correction (after Kumagai and Oba) uses a static permittivity of 10.8 to 11.9 by axis. Of two sites it is on the one that is lowest at a charge of +1, by 0.23 eV in PBEsol. Its other charges were started only there, and on another site its levels may differ.", "The remaining notes are on the crystal's structure and ground state.", "The gap of an oxide of Zn, Cd, In or tetravalent Sn in r²SCAN is often half the real one."], "caution": "Some of these results are doubtful; see the notes after them.", "values": {"host_band_gap_eV": 3.36, "stable_charges": [1, 0], "transition_levels": [{"charges": "+1/0", "above_valence_band_eV": 3.34, "below_conduction_band_eV": 0.03, "kind": "shallow donor"}], "formation_energy_with_fermi_level_at_valence_band_top_eV": {"+1": -1.97, "0": 1.37}, "formation_energy_with_fermi_level_in_mid_gap_eV": -0.29, "growth_for_these_energies": {"favours_the_defect": "most", "chemical_potentials_from_elements_at_0_K_eV": {"Si": -2.75, "Ga": -0.31}, "in_equilibrium_with": ["elemental Zn", "solid Ga₂O₃ from the Materials Project", "solid ZnO from the Materials Project", "solid Zn₂SiO₄ from the Materials Project"]}}, "structure": {"cell": {"a": 5.811, "b": 5.934, "c": 8.328}, "sites": [["Zn", "4c", 0.25, 0.25, 0.25], ["Ga", "4a", 0, 0, 0], ["Ga", "4e", 0, 0.25, 0.6347], ["O", "8h", 0, 0.005, 0.2354], ["O", "8i", 0.2352, 0.25, 0.9979]], "relaxed_in": "r²SCAN", "starting_structure": "a guess, made by putting other elements into another crystal's structure, and relaxing or resizing it with learned potentials"}, "ground_state": {"method": "r²SCAN", "program": "our DFT code", "energy_above_hull_meV_per_atom": 57, "magnetic_order": "none"}, "notes_on_the_results": {"notes": ["Aligned by the mean electrostatic potential, HSE06's valence-band top lies 0.99 eV below r²SCAN's, and its conduction-band bottom 0.32 eV above r²SCAN's, whose gap is 2.06 eV with the supercell's settings. Unless it is said below, a deep level stays put while those edges move, so its depth changes by that edge's shift.", "The level (+1/0) is shallow: no deeper state of its electron was found by a search that began in PBEsol, and a hydrogen-like model with a calculated band mass of 0.26 free-electron masses binds it by roughly 0.027 eV.", "At a charge of +1, it has 4 O at 1.66 to 1.69 Å, where Ga had 4 O at 1.86 to 1.89 Å.", "These energies put the crystal 3 meV per atom above its competing phases of other formulas, which is within the functional's error, so it is taken as level with them, which narrows the chemical potentials' range or fixes them.", "At a charge of −1 the extra electrons spread widely from each of the search's usual starting structures that settled in PBEsol, whose conduction band lies too low. So four distorted starting structures were relaxed again at a k-point where that band lies 0.91 eV higher. The lowest structure that kept those electrons localised was relaxed in r²SCAN at the usual k-point, and kept them there too.", "With the Fermi level at the valence-band top, the formation energy is 7.91 eV at a charge of −1. By these runs that charge is never stable, and in a larger cell the defect may not keep it.", "O₂ is taken as no richer than at 1000 K and 1 bar, and all else is at 0 K. With the Fermi level less than 1.97 eV above the valence-band top its energy is below zero, so it would form until it had pushed the Fermi level back.", "Only the nearest neighbours are listed, so longer bonds may be left out. HSE06 often makes so wide a gap too narrow, by a few tenths of an eV or, in the widest, by over 2 eV, so levels may lie further from one edge or both than is given, and one just inside the true gap may be missed. The edges' error also passes into the formation energies of charged states, and of those with a shallow or localised carrier.", "The remaining notes are on the crystal's structure and ground state.", "The crystal lies 57 meV per atom above another structure of this formula, one from the Materials Project in space group Fd-3m."], "on_the_method": {"known_error": "Twenty donors' levels were 0.15 eV from measured ones on average, but the seven deeper than 0.1 eV were 0.4 off and the worst 1.4; formation energies were 0.5 eV off for Schottky and Frenkel pairs, nearly all in halides, and a like calculation of neutral oxygen vacancies was 0.8 eV off."}}, "run_times": {"this_property": ["Our DFT code, r²SCAN single point (14 atoms, 4×4×4 k-mesh): 8 s on 4 vCPUs (AMD EPYC).", "Our DFT code, HSE06 single point (14 atoms, 4×4×4 k-mesh): 16 s on 16 vCPUs (AMD EPYC).", "Our DFT code, r²SCAN single point with band energies (14 atoms, 5×5×5 k-mesh, bands at 4 k-points): 12 s on 4 vCPUs (AMD EPYC).", "Our DFT code, r²SCAN DFPT Γ-point phonons, permittivity and Born charges with their ground state (14 atoms, 5×5×5 k-mesh, further k-points of its own for the field's response): 43 s on 16 vCPUs (AMD EPYC).", "pydefect, finite-size charge corrections, 12 runs: 2 s each on 4 vCPUs, summing to 24 s.", "Its runs, timed or not, include those on the perfect crystal, and any on an element, but not those behind its hull of competing phases."]}}